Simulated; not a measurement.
{"formula": "TiOCl", "space_group": "Pmmn", "property": "altermagnetism and spin splitting", "method": {"name": "r²SCAN+U+rVV10 (U = 1.4 eV on Ti)", "program": "dft", "known_error": "Its classing of a given order agreed with a second analysis for all 137 antiferromagnets in our tests, so it is as sure as the calculated order and structure."}, "notes": ["In the calculated order, spins are opposed in half of the Ti–Ti pairs at 3.19 Å and in all at 3.41 Å. The real crystal's pattern can be another.", "The remaining notes are on the crystal's structure and ground state.", "r²SCAN+U+rVV10 can choose the wrong magnetic order, or give one to a crystal that really has none.", "A U can give moments to a compound with one d electron that really has none, as it does the metal SrVO₃, and VO₂, whose ions really pair."], "structure": {"origin_choice": 2, "cell": {"a": 3.414, "b": 3.774, "c": 7.973}, "sites": [["Ti", "2a", 0.25, 0.25, 0.1204], ["O", "2b", 0.25, 0.75, 0.0549], ["Cl", "2b", 0.25, 0.75, 0.6654]], "relaxed_in": "r²SCAN+U+rVV10 (U = 1.4 eV on Ti)", "starting_structure": "a measured one from the Crystallography Open Database"}, "values": {"is_altermagnet": false, "largest_spin_moment_within_a_sphere_μB": 0.68}, "ground_state": {"method": "r²SCAN+U+rVV10", "program": "dft", "energy_above_hull_meV_per_atom": 0, "magnetic_order": "antiferromagnetic"}, "notes_on_the_results": {"notes": ["It isn't an altermagnet, since a translation takes one spin's atoms to the other's, which makes the two spins' bands the same at every k-point. None of the orders that were searched is one."]}}